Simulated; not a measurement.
{"formula": "CsTmSiS4", "space_group": "P2_12_12_1", "property": "phonon spectrum", "method": {"name": "harmonic phonons by finite displacements in r²SCAN+rVV10", "program": "Our DFT code for the forces and phonopy 4.13 for the interpolation, with our own scripts for the force constants and sums", "known_error": "In our tests of r²SCAN on insulators without moments, the highest optical frequency at Γ, without any longitudinal shift, was typically 1.3% from the measured one (91 crystals) and the entropy at 298 K 1.2% (62), with nine in ten within about 6 and 4%, but one soft polar mode was 30% too low."}, "notes": ["The force constants are from frozen waves at 8 distinct wavevectors, on a superlattice that is at least 12 Å across.", "The LO–TO splitting is from Born charges and ε∞ found by perturbation theory in our DFT code with r²SCAN.", "The optical frequencies at Γ are without the shift of the longitudinal modes.", "The sums over the modes are given whether or not the crystal survives to each temperature, and leave out anharmonicity and thermal expansion.", "The sums also lack the part of the 4f electrons that are held in the core.", "An instability between the calculated wavevectors could be missed, as could a weak one to a uniform strain.", "The Debye temperature is that of a Debye spectrum with the same mean frequency, and can lie far from the usual one, which rests on the sound waves.", "The dispersion's lines are in the reciprocal axes of the conventional cell, and run from Γ up to the wave that doubles the primitive cell. A point with * is interpolated, which is least sure for the lowest branches, and can make a real mode imaginary. At ζ = 0 the longitudinal modes have their shift for that direction.", "Wavevectors q are in the reciprocal axes of the conventional cell.", "Our tests of these vibrations against measurement had no crystal with a partly filled 4f shell in the core.", "The remaining notes are on the crystal's structure and ground state.", "Tm is calculated as trivalent, with its 4f electrons held in the core, so their moment and levels are left out. Its PAW file is pslibrary's, regenerated with an added f projector that was set by agreement with VASP.", "Tm's empty 4f level may really lie below the conduction band, and narrow the gap.", "The gap in r²SCAN+rVV10 is usually too narrow, unless a real 4f level lies inside it."], "values": {"has_imaginary_modes": false, "highest_frequency_cm-1": 589, "optical_frequencies_at_gamma_cm-1": [19, 24, 30, 37, 40, 41, 43, 50, 54, 55, 58, 66, 71, 80, 81, 84, 84, 85, 86, 89, 90, 103, 104, 127, 128, 137, 138, 144, 144, 148, 149, 153, 154, 155, 159, 161, 161, 170, 174, 180, 180, 189, 189, 195, 196, 208, 208, 228, 228, 229, 230, 243, 244, 255, 256, 264, 269, 279, 279, 284, 284, 295, 296, 300, 302, 410, 410, 413, 413, 502, 502, 505, 506, 543, 544, 550, 552, 565, 565, 570, 573], "highest_longitudinal_frequency_at_gamma_cm-1": 589, "frequencies_at_zone_boundary_cm-1": {"q = (0, 0, 1/2)": [12, 12, 15, 15, 32, 32, 35, 35, 41, 41, 48, 48, 57, 57, 68, 68, 81, 81, 85, 85, 89, 89, 91, 91, 104, 104, 128, 128, 137, 137, 144, 144, 149, 149, 154, 154, 159, 159, 161, 161, 174, 174, 180, 180, 189, 189, 196, 196, 208, 208, 228, 228, 230, 230, 243, 243, 255, 255, 269, 269, 279, 279, 284, 284, 295, 295, 303, 303, 410, 410, 413, 413, 502, 502, 506, 506, 543, 543, 553, 553, 567, 567, 575, 575], "q = (0, 1/2, 0)": [33, 33, 36, 36, 48, 48, 54, 54, 59, 59, 61, 61, 62, 62, 67, 67, 73, 73, 80, 80, 81, 81, 85, 85, 137, 137, 138, 138, 139, 139, 140, 140, 146, 146, 147, 147, 159, 159, 160, 160, 183, 183, 184, 184, 204, 204, 204, 204, 220, 220, 221, 221, 239, 239, 239, 239, 259, 259, 259, 259, 284, 284, 285, 285, 287, 287, 289, 289, 406, 406, 406, 406, 517, 517, 521, 521, 544, 544, 545, 545, 560, 560, 564, 564], "q = (0, 1/2, 1/2)": [34, 34, 36, 36, 52, 52, 52, 52, 59, 59, 61, 61, 62, 62, 66, 66, 74, 74, 79, 79, 83, 83, 84, 84, 137, 137, 138, 138, 140, 140, 140, 140, 146, 146, 147, 147, 158, 158, 160, 160, 183, 183, 184, 184, 204, 204, 204, 204, 220, 220, 221, 221, 239, 239, 239, 239, 259, 259, 259, 259, 284, 284, 285, 285, 287, 287, 288, 288, 406, 406, 406, 406, 518, 518, 520, 520, 544, 544, 544, 544, 561, 561, 564, 564], "q = (1/2, 1/2, 0)": [34, 34, 34, 34, 57, 57, 60, 60, 63, 63, 65, 65, 72, 72, 72, 72, 75, 75, 76, 76, 93, 93, 94, 94, 128, 128, 128, 128, 137, 137, 137, 137, 153, 153, 153, 153, 163, 163, 164, 164, 187, 187, 188, 188, 200, 200, 200, 200, 219, 219, 220, 220, 242, 242, 242, 242, 244, 244, 244, 244, 282, 282, 283, 283, 296, 296, 296, 296, 405, 405, 405, 405, 517, 517, 517, 517, 542, 542, 543, 543, 570, 570, 570, 570], "q = (1/2, 1/2, 1/2)": [34, 34, 34, 34, 58, 58, 58, 58, 64, 64, 64, 64, 72, 72, 72, 72, 75, 75, 75, 75, 94, 94, 94, 94, 128, 128, 128, 128, 137, 137, 137, 137, 153, 153, 153, 153, 164, 164, 164, 164, 187, 187, 187, 187, 200, 200, 200, 200, 219, 219, 219, 219, 242, 242, 242, 242, 244, 244, 244, 244, 283, 283, 283, 283, 296, 296, 296, 296, 405, 405, 405, 405, 517, 517, 517, 517, 542, 542, 542, 542, 570, 570, 570, 570], "q = (1/2, 0, 0)": [35, 35, 38, 38, 43, 43, 47, 47, 51, 51, 53, 53, 66, 66, 69, 69, 78, 78, 80, 80, 91, 91, 95, 95, 106, 106, 129, 129, 138, 138, 139, 139, 153, 153, 157, 157, 159, 159, 170, 170, 171, 171, 172, 172, 194, 194, 194, 194, 204, 204, 223, 223, 233, 233, 239, 239, 253, 253, 253, 253, 277, 277, 293, 293, 303, 303, 308, 308, 410, 410, 411, 411, 500, 500, 507, 507, 542, 542, 550, 550, 576, 576, 587, 587], "q = (1/2, 0, 1/2)": [36, 36, 36, 36, 43, 43, 47, 47, 52, 52, 58, 58, 58, 58, 74, 74, 78, 78, 78, 78, 91, 91, 95, 95, 106, 106, 129, 129, 138, 138, 138, 138, 153, 153, 157, 157, 159, 159, 170, 170, 171, 171, 172, 172, 194, 194, 194, 194, 204, 204, 223, 223, 233, 233, 239, 239, 253, 253, 253, 253, 277, 277, 293, 293, 303, 303, 308, 308, 410, 410, 411, 411, 500, 500, 507, 507, 542, 542, 550, 550, 576, 576, 587, 587]}, "dispersion_cm-1": {"(ζ, 0, 0)": {"ζ = 0": [0, 0, 0, 19, 24, 30, 40, 40, 41, 43, 50, 54, 55, 58, 66, 71, 80, 81, 84, 84, 86, 86, 89, 90, 103, 104, 128, 128, 137, 138, 143, 144, 148, 153, 153, 155, 159, 161, 161, 165, 170, 180, 180, 189, 189, 192, 195, 196, 208, 208, 228, 229, 229, 230, 243, 243, 255, 256, 264, 270, 279, 279, 283, 295, 295, 296, 300, 310, 409, 410, 413, 413, 502, 502, 505, 506, 543, 544, 550, 565, 565, 566, 570, 589], "ζ = 1/4*": [22, 26, 30, 35, 36, 38, 40, 44, 51, 53, 54, 54, 57, 60, 67, 69, 78, 81, 81, 81, 83, 84, 96, 97, 104, 104, 128, 128, 136, 137, 142, 143, 150, 153, 155, 155, 158, 162, 164, 165, 171, 176, 177, 180, 193, 194, 194, 196, 207, 207, 225, 225, 234, 234, 239, 240, 249, 254, 259, 262, 276, 280, 293, 294, 296, 298, 307, 310, 409, 409, 412, 412, 501, 501, 506, 506, 542, 542, 551, 554, 569, 574, 579, 589], "ζ = 1/2": [35, 35, 38, 38, 43, 43, 47, 47, 51, 51, 53, 53, 66, 66, 69, 69, 78, 78, 80, 80, 91, 91, 95, 95, 106, 106, 129, 129, 138, 138, 139, 139, 153, 153, 157, 157, 159, 159, 170, 170, 171, 171, 172, 172, 194, 194, 194, 194, 204, 204, 223, 223, 233, 233, 239, 239, 253, 253, 253, 253, 277, 277, 293, 293, 303, 303, 308, 308, 410, 410, 411, 411, 500, 500, 507, 507, 542, 542, 550, 550, 576, 576, 587, 587]}, "(0, ζ, 0)": {"ζ = 0": [0, 0, 0, 19, 24, 30, 37, 40, 41, 43, 50, 55, 55, 58, 66, 71, 80, 81, 84, 84, 85, 86, 89, 90, 104, 119, 127, 128, 138, 143, 143, 145, 148, 149, 153, 154, 155, 159, 161, 164, 170, 174, 180, 182, 189, 193, 195, 196, 208, 210, 228, 228, 229, 236, 243, 243, 255, 259, 264, 269, 279, 284, 284, 285, 295, 296, 300, 302, 409, 410, 413, 413, 502, 505, 506, 525, 543, 548, 550, 552, 565, 565, 570, 573], "ζ = 1/4*": [21, 26, 32, 33, 38, 39, 41, 44, 48, 51, 59, 61, 61, 63, 64, 69, 77, 78, 79, 83, 83, 84, 86, 87, 121, 125, 136, 137, 138, 138, 144, 145, 146, 147, 152, 153, 155, 158, 161, 163, 174, 175, 185, 186, 196, 197, 198, 198, 212, 213, 226, 227, 233, 236, 242, 243, 257, 259, 262, 264, 281, 284, 284, 285, 290, 291, 294, 297, 408, 408, 410, 410, 510, 512, 512, 525, 543, 547, 548, 549, 562, 563, 566, 568], "ζ = 1/2": [33, 33, 36, 36, 48, 48, 54, 54, 59, 59, 61, 61, 62, 62, 67, 67, 73, 73, 80, 80, 81, 81, 85, 85, 137, 137, 138, 138, 139, 139, 140, 140, 146, 146, 147, 147, 159, 159, 160, 160, 183, 183, 184, 184, 204, 204, 204, 204, 220, 220, 221, 221, 239, 239, 239, 239, 259, 259, 259, 259, 284, 284, 285, 285, 287, 287, 289, 289, 406, 406, 406, 406, 517, 517, 521, 521, 544, 544, 545, 545, 560, 560, 564, 564]}, "(0, 0, ζ)": {"ζ = 0": [0, 0, 0, 19, 24, 30, 37, 40, 41, 43, 50, 54, 55, 58, 66, 71, 80, 81, 84, 84, 85, 89, 90, 95, 103, 104, 127, 128, 137, 138, 143, 144, 149, 150, 154, 154, 159, 160, 161, 161, 174, 176, 180, 180, 189, 189, 195, 196, 208, 208, 228, 228, 229, 230, 243, 244, 255, 256, 269, 269, 279, 279, 284, 284, 295, 296, 302, 304, 409, 410, 413, 413, 502, 502, 506, 506, 543, 544, 552, 554, 565, 570, 573, 576], "ζ = 1/4*": [6, 8, 16, 16, 22, 32, 36, 40, 41, 45, 45, 52, 56, 58, 67, 70, 81, 81, 84, 85, 86, 89, 90, 94, 103, 104, 127, 128, 137, 138, 144, 144, 149, 150, 154, 154, 159, 160, 161, 161, 174, 175, 180, 180, 189, 189, 195, 196, 208, 208, 228, 228, 229, 230, 243, 243, 255, 256, 269, 269, 279, 279, 284, 284, 295, 296, 303, 304, 409, 410, 413, 413, 502, 502, 506, 506, 543, 543, 553, 554, 565, 569, 574, 576], "ζ = 1/2": [12, 12, 15, 15, 32, 32, 35, 35, 41, 41, 48, 48, 57, 57, 68, 68, 81, 81, 85, 85, 89, 89, 91, 91, 104, 104, 128, 128, 137, 137, 144, 144, 149, 149, 154, 154, 159, 159, 161, 161, 174, 174, 180, 180, 189, 189, 196, 196, 208, 208, 228, 228, 230, 230, 243, 243, 255, 255, 269, 269, 279, 279, 284, 284, 295, 295, 303, 303, 410, 410, 413, 413, 502, 502, 506, 506, 543, 543, 553, 553, 567, 567, 575, 575]}}, "density_of_states": {"bin_width_cm-1": 40, "percent_of_modes": [6, 17, 7, 14, 12, 9, 8, 8, 0, 0, 5, 0, 5, 5, 5]}, "mean_frequency_cm-1": 222, "mean_frequency_by_element_cm-1": {"Cs": 56, "Tm": 98, "Si": 405, "S": 248}, "debye_temperature_of_the_mean_frequency_K": 425, "widest_gap_cm-1": 95, "branch_groups": [{"branches": 60, "range_cm-1": [0, 270], "kinetic_energy_percent": {"S": 54, "Cs": 20, "Tm": 20}}, {"branches": 8, "range_cm-1": [276, 310], "kinetic_energy_percent": {"S": 91}}, {"branches": 4, "range_cm-1": [405, 413], "kinetic_energy_percent": {"S": 99}}, {"branches": 4, "range_cm-1": [500, 525], "kinetic_energy_percent": {"Si": 59, "S": 40}}, {"branches": 8, "range_cm-1": [541, 589], "kinetic_energy_percent": {"Si": 64, "S": 36}}], "zero_point_energy_meV_per_atom": 41.2, "vibrational_free_energy_meV_per_atom": {"50 K": 40, "100 K": 36, "200 K": 17, "298 K": -12, "600 K": -140, "1000 K": -369}, "vibrational_entropy_J_per_K_mol_atoms": {"50 K": 4.9, "100 K": 12.2, "200 K": 23.8, "298 K": 32.1, "600 K": 48.4, "1000 K": 60.8}, "isochoric_heat_capacity_J_per_K_mol_atoms": {"50 K": 7.4, "100 K": 13.7, "200 K": 19.6, "298 K": 22.0, "600 K": 24.1, "1000 K": 24.6}, "isochoric_specific_heat_at_298_K_J_per_g_K": 0.336, "mean_on_site_force_constant_N_per_m": {"Cs": 30, "Tm": 127, "Si": 328, "S": 146}, "rms_displacement_along_one_axis_at_298_K_Å": {"Cs": 0.163, "Tm": 0.102, "Si": 0.099, "S": 0.11}, "rms_displacement_along_one_axis_at_0_K_Å": {"Cs": 0.051, "Tm": 0.036, "Si": 0.048, "S": 0.054}, "rms_displacement_by_axis_at_298_K_Å": {"Cs": {"a": 0.211, "b": 0.139, "c": 0.124}, "Tm": {"a": 0.096, "b": 0.1, "c": 0.109}, "Si": {"a": 0.097, "b": 0.095, "c": 0.105}, "S": {"a": 0.109, "b": 0.108, "c": 0.112}}}, "structure": {"cell": {"a": 6.25, "b": 6.625, "c": 17.516}, "sites": [["Cs", "4a", 0.0009, 0.0104, 0.0309], ["Tm", "4a", 0.2081, 0.5185, 0.7282], ["Si", "4a", 0.2099, 0.0211, 0.3321], ["S", "4a", 0.0578, 0.5158, 0.0958], ["S", "4a", 0.0632, 0.7458, 0.8523], ["S", "4a", 0.1011, 0.2454, 0.8431], ["S", "4a", 0.1039, 0.0787, 0.2194]], "relaxed_in": "r²SCAN+rVV10", "starting_structure": "a measured one from the Crystallography Open Database"}, "ground_state": {"method": "r²SCAN+rVV10", "program": "our DFT code", "energy_above_hull_meV_per_atom": 0, "magnetic_order_without_4f_moments": "none"}, "notes_on_the_results": {"notes": ["The zone's boundary is listed only where a wave doubles the cell. The softest mode there has 40% of its kinetic energy on Tm, 30% on S and 23% on Cs, and moves the atoms mostly along a."]}, "run_times": {"this_property": ["Our DFT code, r²SCAN+rVV10 single point, 191 runs: from 17 s (28 atoms, 32 k-points) to 2.0 min (56 atoms, 16 k-points) on 16 vCPUs, summing to 2.3 h.", "Our DFT code, r²SCAN DFPT permittivity and Born charges with their ground state (28 atoms, 18 k-points, 4×4×4 k-mesh for the field's response in a reduced basis): 5.3 min on 16 vCPUs (AMD EPYC).", "phonopy, phonon spectrum and thermal properties from given force constants (28 atoms): 5 s on 4 vCPUs (AMD EPYC).", "phonopy, phonon density of states from given force constants (28 atoms): 3 s on 4 vCPUs (AMD EPYC).", "phonopy, phonon dispersion from given force constants (28 atoms): 2 s on 4 vCPUs (AMD EPYC).", "Together these used 38 vCPU-hours."]}}